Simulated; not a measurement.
{"series": "O K edges: added H atoms in amorphous In–Ga–Zn oxides in which Zn is 1/6 of the cations", "what_changes": "how much of the rest is Ga, in place of In, and the rate of cooling where the members' names differ in it", "about": "These values are gathered from the members' own records, and the series may have further members that aren't given here. A pair of members is compared in the methods that have both. The methods disagree on it if two put it in opposite orders, each by more than any stated margin, and it's otherwise too close to tell if one is within that margin. Signs are counted likewise. A percentage is null where the mean size is within the margin. Agreement between methods doesn't show that they're right.", "quantities": [{"quantity": "the mean over a film of the change from the perfect film in the edge of a hydroxyl's O at charge +1, in eV", "methods_and_checks": ["Plane-wave PAW DFT in VASP 6.6.1, with the potentials In_d, Ga_d_GW, Zn, O and H, at 450 eV, in a periodic amorphous cell of about 72 metal atoms, made self-consistent at the one k-point (¼, ¼, ¼). Each run begins with a rough one in PBEsol, which in a charged cell gives a BRMIX warning, as it starts from neutral atoms. Every run is a single point at a structure that r²SCAN relaxed in our DFT code, in a cell that a learned potential had quenched. A defect's structure is a minimum from a search about one site. It needn't be the lowest there, nor its charge the stable one. The cell has one defect for about 100 O, and a uniform background cancels any charge. Its O are matched to the perfect film's by the least movement, which also names any vacant site, and a distance from the defect is from the nearest of that site and its H. The O K edge is the absorption of X-rays by one O's 1s electron, in the dipole approximation, as the mean of three polarisations. The cell is made self-consistent, without spin, with a whole 1s electron or half of one taken from that O and from the cell, in the meta-GGA r²SCAN or LAK. With that density held, the empty levels are found at four special k-points. A line's energy is its level, plus the cost in total energy of the whole hole in the same functional, plus one constant for each method, which puts crystalline ZnO's highest peak at 537.6 eV, the median of seven published spectra, which span 1.1 eV. Lines are Gaussians, 1 eV wide at half height, and there are no vibrations or excitations of a second electron. Everything is for 528 to 548 eV. The edge is where the cross-section first reaches 0.25 Mb, the mean energy is weighted by it, and a peak is a maximum that stands out by 3% of the highest. An initial-state shift is the depth of r²SCAN's 1s level with no hole, less the mean in the perfect cell. For that, the levels of the half of the atoms that lie furthest from the defect are aligned with the perfect cell's. The O is the hydroxyl's, or at a vacancy the one within 4 Å whose level the vacancy changes most, up or down. It's compared with the O at the same site of the perfect film. A film's spectrum would be the mean over all its O. The initial-state shifts aren't corrected for the charged defect's periodic images or background. In, Ga and Zn count as bonded to O within 2.65, 2.35 and 2.5 Å, and to H within 2.45, 2.2 and 2.25, and H to O within 1.3. At three sites in r²SCAN with a whole hole, a 3×3×3 mesh in place of the four k-points changed the cross-section by 1% on average, and moved the edge and peaks by at most 0.1 eV, though a faint peak can come or go. No larger cell was tried, and no second code has repeated a spectrum. Six measured peaks of crystalline β-Ga₂O₃, In₂O₃ and Mg(OH)₂ were compared with our nearest ones. On the scale that we had fixed beforehand, from the highest peaks of ZnO and MgO, r²SCAN's with a whole hole were 1.0 eV off on average, or 30% of the peaks' spacing, which misses our bar of 15%. That matched different peaks of MgO, so after seeing the spectra we set the scale here on ZnO alone. On it the miss is 0.5 eV (15%) with a whole hole in either functional, which is no fresh test. Half a hole does as well on the oxides, but gives no separate first peak in the hydroxide. The heights weren't checked, and we found no measured spectrum of a film like these or of a defect. Sites with no such form, which can be most of them, give no value. Two sites that lead to one form count once, and a quantity is over those that have it in all its methods. The methods share their atoms, so they can agree on a difference that is only the sample's scatter."], "members": [{"member": "In:Ga:Zn = 5:0:1, cooled at 30 K/ps", "note": "Over 28 values, with a standard error of about 0.05. In 3, the form lies over another that a wider search found at its site. In 2, the form leaves a lasting rearrangement of the film.", "r²SCAN, whole hole": 1.97, "r²SCAN, half a hole": 2.14, "LAK, whole hole": 2.06}, {"member": "In:Ga:Zn = 4:1:1, cooled at 10 K/ps", "note": "Over 30 values, with a standard error of about 0.07. In 8, the form leaves a lasting rearrangement of the film. In 3, the form relaxes to another structure in HSE06. In 6, the form lies over another that a wider search found at its site.", "r²SCAN, whole hole": 1.88, "r²SCAN, half a hole": 2.01, "LAK, whole hole": 1.96}, {"member": "In:Ga:Zn = 3:2:1, cooled at 10 K/ps", "note": "Over 32 values, with a standard error of about 0.07. In 4, the form leaves a lasting rearrangement of the film. In 1, the form lies over another that a wider search found at its site.", "r²SCAN, whole hole": 1.76, "r²SCAN, half a hole": 1.91, "LAK, whole hole": 1.86}, {"member": "In:Ga:Zn = 2:3:1, cooled at 10 K/ps", "note": "Over 34 values, with a standard error of about 0.06. In 9, the form leaves a lasting rearrangement of the film. In 4, the form lies over another that a wider search found at its site. In 1, the form relaxes to another structure in HSE06.", "r²SCAN, whole hole": 1.93, "r²SCAN, half a hole": 2.03, "LAK, whole hole": 2.01}, {"member": "In:Ga:Zn = 1:4:1, cooled at 10 K/ps", "note": "Over 32 values, with a standard error of about 0.06. In 5, the form leaves a lasting rearrangement of the film. In 2, the form lies over another that a wider search found at its site.", "r²SCAN, whole hole": 1.84, "r²SCAN, half a hole": 1.99, "LAK, whole hole": 1.9}, {"member": "In:Ga:Zn = 0:5:1, cooled at 10 K/ps", "note": "Over 33 values, with a standard error of about 0.09. In 8, the form leaves a lasting rearrangement of the film. In 4, the form lies over another that a wider search found at its site.", "r²SCAN, whole hole": 1.8, "r²SCAN, half a hole": 1.92, "LAK, whole hole": 1.87}], "agreement": {"margin": 0.12, "all methods": {"on_each_member's_sign": {"agree": 6, "disagree": 0}, "on_each_pair's_order": {"agree": 3, "disagree": 0, "too_close_to_tell": 12}}, "r²SCAN, half a hole against r²SCAN, whole hole": {"on_each_member's_sign": {"agree": 6, "disagree": 0}, "on_each_pair's_order": {"agree": 3, "disagree": 0, "too_close_to_tell": 12}, "mean_difference": 0.137, "mean_absolute_difference_as_percent_of_the_mean_size": 7.3, "mean_absolute_difference_in_changes_between_members_as_percent_of_their_mean_size": null}, "LAK, whole hole against r²SCAN, whole hole": {"on_each_member's_sign": {"agree": 6, "disagree": 0}, "on_each_pair's_order": {"agree": 5, "disagree": 0, "too_close_to_tell": 10}, "mean_difference": 0.08, "mean_absolute_difference_as_percent_of_the_mean_size": 4.3, "mean_absolute_difference_in_changes_between_members_as_percent_of_their_mean_size": null}}}, {"quantity": "the mean over a film of the change from the perfect film in the mean energy of a hydroxyl's O at charge +1, in eV", "methods_and_checks": ["Plane-wave PAW DFT in VASP 6.6.1, with the potentials In_d, Ga_d_GW, Zn, O and H, at 450 eV, in a periodic amorphous cell of about 72 metal atoms, made self-consistent at the one k-point (¼, ¼, ¼). Each run begins with a rough one in PBEsol, which in a charged cell gives a BRMIX warning, as it starts from neutral atoms. Every run is a single point at a structure that r²SCAN relaxed in our DFT code, in a cell that a learned potential had quenched. A defect's structure is a minimum from a search about one site. It needn't be the lowest there, nor its charge the stable one. The cell has one defect for about 100 O, and a uniform background cancels any charge. Its O are matched to the perfect film's by the least movement, which also names any vacant site, and a distance from the defect is from the nearest of that site and its H. The O K edge is the absorption of X-rays by one O's 1s electron, in the dipole approximation, as the mean of three polarisations. The cell is made self-consistent, without spin, with a whole 1s electron or half of one taken from that O and from the cell, in the meta-GGA r²SCAN or LAK. With that density held, the empty levels are found at four special k-points. A line's energy is its level, plus the cost in total energy of the whole hole in the same functional, plus one constant for each method, which puts crystalline ZnO's highest peak at 537.6 eV, the median of seven published spectra, which span 1.1 eV. Lines are Gaussians, 1 eV wide at half height, and there are no vibrations or excitations of a second electron. Everything is for 528 to 548 eV. The edge is where the cross-section first reaches 0.25 Mb, the mean energy is weighted by it, and a peak is a maximum that stands out by 3% of the highest. An initial-state shift is the depth of r²SCAN's 1s level with no hole, less the mean in the perfect cell. For that, the levels of the half of the atoms that lie furthest from the defect are aligned with the perfect cell's. The O is the hydroxyl's, or at a vacancy the one within 4 Å whose level the vacancy changes most, up or down. It's compared with the O at the same site of the perfect film. A film's spectrum would be the mean over all its O. The initial-state shifts aren't corrected for the charged defect's periodic images or background. In, Ga and Zn count as bonded to O within 2.65, 2.35 and 2.5 Å, and to H within 2.45, 2.2 and 2.25, and H to O within 1.3. At three sites in r²SCAN with a whole hole, a 3×3×3 mesh in place of the four k-points changed the cross-section by 1% on average, and moved the edge and peaks by at most 0.1 eV, though a faint peak can come or go. No larger cell was tried, and no second code has repeated a spectrum. Six measured peaks of crystalline β-Ga₂O₃, In₂O₃ and Mg(OH)₂ were compared with our nearest ones. On the scale that we had fixed beforehand, from the highest peaks of ZnO and MgO, r²SCAN's with a whole hole were 1.0 eV off on average, or 30% of the peaks' spacing, which misses our bar of 15%. That matched different peaks of MgO, so after seeing the spectra we set the scale here on ZnO alone. On it the miss is 0.5 eV (15%) with a whole hole in either functional, which is no fresh test. Half a hole does as well on the oxides, but gives no separate first peak in the hydroxide. The heights weren't checked, and we found no measured spectrum of a film like these or of a defect. Sites with no such form, which can be most of them, give no value. Two sites that lead to one form count once, and a quantity is over those that have it in all its methods. The methods share their atoms, so they can agree on a difference that is only the sample's scatter."], "members": [{"member": "In:Ga:Zn = 5:0:1, cooled at 30 K/ps", "note": "Over 28 values, with a standard error of about 0.04. In 3, the form lies over another that a wider search found at its site. In 2, the form leaves a lasting rearrangement of the film.", "r²SCAN, whole hole": 1.03, "r²SCAN, half a hole": 1.52, "LAK, whole hole": 1.05}, {"member": "In:Ga:Zn = 4:1:1, cooled at 10 K/ps", "note": "Over 30 values, with a standard error of about 0.04. In 8, the form leaves a lasting rearrangement of the film. In 3, the form relaxes to another structure in HSE06. In 6, the form lies over another that a wider search found at its site.", "r²SCAN, whole hole": 1.0, "r²SCAN, half a hole": 1.46, "LAK, whole hole": 1.03}, {"member": "In:Ga:Zn = 3:2:1, cooled at 10 K/ps", "note": "Over 32 values, with a standard error of about 0.05. In 4, the form leaves a lasting rearrangement of the film. In 1, the form lies over another that a wider search found at its site.", "r²SCAN, whole hole": 0.93, "r²SCAN, half a hole": 1.37, "LAK, whole hole": 0.95}, {"member": "In:Ga:Zn = 2:3:1, cooled at 10 K/ps", "note": "Over 34 values, with a standard error of about 0.05. In 9, the form leaves a lasting rearrangement of the film. In 4, the form lies over another that a wider search found at its site. In 1, the form relaxes to another structure in HSE06.", "r²SCAN, whole hole": 0.93, "r²SCAN, half a hole": 1.36, "LAK, whole hole": 0.95}, {"member": "In:Ga:Zn = 1:4:1, cooled at 10 K/ps", "note": "Over 32 values, with a standard error of about 0.05. In 5, the form leaves a lasting rearrangement of the film. In 2, the form lies over another that a wider search found at its site.", "r²SCAN, whole hole": 0.88, "r²SCAN, half a hole": 1.3, "LAK, whole hole": 0.9}, {"member": "In:Ga:Zn = 0:5:1, cooled at 10 K/ps", "note": "Over 33 values, with a standard error of about 0.05. In 8, the form leaves a lasting rearrangement of the film. In 4, the form lies over another that a wider search found at its site.", "r²SCAN, whole hole": 0.98, "r²SCAN, half a hole": 1.38, "LAK, whole hole": 1.0}], "agreement": {"margin": 0.07, "all methods": {"on_each_member's_sign": {"agree": 6, "disagree": 0}, "on_each_pair's_order": {"agree": 5, "disagree": 0, "too_close_to_tell": 10}}, "r²SCAN, half a hole against r²SCAN, whole hole": {"on_each_member's_sign": {"agree": 6, "disagree": 0}, "on_each_pair's_order": {"agree": 5, "disagree": 0, "too_close_to_tell": 10}, "mean_difference": 0.44, "mean_absolute_difference_as_percent_of_the_mean_size": 45.9, "mean_absolute_difference_in_changes_between_members_as_percent_of_their_mean_size": null}, "LAK, whole hole against r²SCAN, whole hole": {"on_each_member's_sign": {"agree": 6, "disagree": 0}, "on_each_pair's_order": {"agree": 5, "disagree": 0, "too_close_to_tell": 10}, "mean_difference": 0.0217, "mean_absolute_difference_as_percent_of_the_mean_size": 2.3, "mean_absolute_difference_in_changes_between_members_as_percent_of_their_mean_size": null}}}, {"quantity": "the mean over a film of the edge of a hydroxyl's O at charge +1, in eV", "methods_and_checks": ["Plane-wave PAW DFT in VASP 6.6.1, with the potentials In_d, Ga_d_GW, Zn, O and H, at 450 eV, in a periodic amorphous cell of about 72 metal atoms, made self-consistent at the one k-point (¼, ¼, ¼). Each run begins with a rough one in PBEsol, which in a charged cell gives a BRMIX warning, as it starts from neutral atoms. Every run is a single point at a structure that r²SCAN relaxed in our DFT code, in a cell that a learned potential had quenched. A defect's structure is a minimum from a search about one site. It needn't be the lowest there, nor its charge the stable one. The cell has one defect for about 100 O, and a uniform background cancels any charge. Its O are matched to the perfect film's by the least movement, which also names any vacant site, and a distance from the defect is from the nearest of that site and its H. The O K edge is the absorption of X-rays by one O's 1s electron, in the dipole approximation, as the mean of three polarisations. The cell is made self-consistent, without spin, with a whole 1s electron or half of one taken from that O and from the cell, in the meta-GGA r²SCAN or LAK. With that density held, the empty levels are found at four special k-points. A line's energy is its level, plus the cost in total energy of the whole hole in the same functional, plus one constant for each method, which puts crystalline ZnO's highest peak at 537.6 eV, the median of seven published spectra, which span 1.1 eV. Lines are Gaussians, 1 eV wide at half height, and there are no vibrations or excitations of a second electron. Everything is for 528 to 548 eV. The edge is where the cross-section first reaches 0.25 Mb, the mean energy is weighted by it, and a peak is a maximum that stands out by 3% of the highest. An initial-state shift is the depth of r²SCAN's 1s level with no hole, less the mean in the perfect cell. For that, the levels of the half of the atoms that lie furthest from the defect are aligned with the perfect cell's. The O is the hydroxyl's, or at a vacancy the one within 4 Å whose level the vacancy changes most, up or down. It's compared with the O at the same site of the perfect film. A film's spectrum would be the mean over all its O. The initial-state shifts aren't corrected for the charged defect's periodic images or background. In, Ga and Zn count as bonded to O within 2.65, 2.35 and 2.5 Å, and to H within 2.45, 2.2 and 2.25, and H to O within 1.3. At three sites in r²SCAN with a whole hole, a 3×3×3 mesh in place of the four k-points changed the cross-section by 1% on average, and moved the edge and peaks by at most 0.1 eV, though a faint peak can come or go. No larger cell was tried, and no second code has repeated a spectrum. Six measured peaks of crystalline β-Ga₂O₃, In₂O₃ and Mg(OH)₂ were compared with our nearest ones. On the scale that we had fixed beforehand, from the highest peaks of ZnO and MgO, r²SCAN's with a whole hole were 1.0 eV off on average, or 30% of the peaks' spacing, which misses our bar of 15%. That matched different peaks of MgO, so after seeing the spectra we set the scale here on ZnO alone. On it the miss is 0.5 eV (15%) with a whole hole in either functional, which is no fresh test. Half a hole does as well on the oxides, but gives no separate first peak in the hydroxide. The heights weren't checked, and we found no measured spectrum of a film like these or of a defect. Sites with no such form, which can be most of them, give no value. Two sites that lead to one form count once, and a quantity is over those that have it in all its methods. The methods share their atoms, so they can agree on a difference that is only the sample's scatter."], "members": [{"member": "In:Ga:Zn = 5:0:1, cooled at 30 K/ps", "note": "Over 28 values, with a standard error of about 0.06. In 3, the form lies over another that a wider search found at its site. In 2, the form leaves a lasting rearrangement of the film.", "r²SCAN, whole hole": 533.17, "r²SCAN, half a hole": 533.17, "LAK, whole hole": 533.22}, {"member": "In:Ga:Zn = 4:1:1, cooled at 10 K/ps", "note": "Over 30 values, with a standard error of about 0.07. In 8, the form leaves a lasting rearrangement of the film. In 3, the form relaxes to another structure in HSE06. In 6, the form lies over another that a wider search found at its site.", "r²SCAN, whole hole": 533.28, "r²SCAN, half a hole": 533.28, "LAK, whole hole": 533.31}, {"member": "In:Ga:Zn = 3:2:1, cooled at 10 K/ps", "note": "Over 32 values, with a standard error of about 0.07. In 4, the form leaves a lasting rearrangement of the film. In 1, the form lies over another that a wider search found at its site.", "r²SCAN, whole hole": 533.47, "r²SCAN, half a hole": 533.54, "LAK, whole hole": 533.51}, {"member": "In:Ga:Zn = 2:3:1, cooled at 10 K/ps", "note": "Over 34 values, with a standard error of about 0.07. In 9, the form leaves a lasting rearrangement of the film. In 4, the form lies over another that a wider search found at its site. In 1, the form relaxes to another structure in HSE06.", "r²SCAN, whole hole": 533.67, "r²SCAN, half a hole": 533.76, "LAK, whole hole": 533.72}, {"member": "In:Ga:Zn = 1:4:1, cooled at 10 K/ps", "note": "Over 32 values, with a standard error of about 0.06. In 5, the form leaves a lasting rearrangement of the film. In 2, the form lies over another that a wider search found at its site.", "r²SCAN, whole hole": 533.79, "r²SCAN, half a hole": 533.95, "LAK, whole hole": 533.81}, {"member": "In:Ga:Zn = 0:5:1, cooled at 10 K/ps", "note": "Over 33 values, with a standard error of about 0.07. In 8, the form leaves a lasting rearrangement of the film. In 4, the form lies over another that a wider search found at its site.", "r²SCAN, whole hole": 534.11, "r²SCAN, half a hole": 534.34, "LAK, whole hole": 534.11}], "agreement": {"margin": 0.11, "all methods": {"on_each_member's_sign": {"agree": 6, "disagree": 0}, "on_each_pair's_order": {"agree": 13, "disagree": 0, "too_close_to_tell": 2}}, "r²SCAN, half a hole against r²SCAN, whole hole": {"on_each_member's_sign": {"agree": 6, "disagree": 0}, "on_each_pair's_order": {"agree": 14, "disagree": 0, "too_close_to_tell": 1}, "mean_difference": 0.0917, "mean_absolute_difference_as_percent_of_the_mean_size": 0.0, "mean_absolute_difference_in_changes_between_members_as_percent_of_their_mean_size": 25.7}, "LAK, whole hole against r²SCAN, whole hole": {"on_each_member's_sign": {"agree": 6, "disagree": 0}, "on_each_pair's_order": {"agree": 13, "disagree": 0, "too_close_to_tell": 2}, "mean_difference": 0.0317, "mean_absolute_difference_as_percent_of_the_mean_size": 0.0, "mean_absolute_difference_in_changes_between_members_as_percent_of_their_mean_size": 5.4}}}, {"quantity": "the mean over a film of the mean energy of a hydroxyl's O at charge +1, in eV", "methods_and_checks": ["Plane-wave PAW DFT in VASP 6.6.1, with the potentials In_d, Ga_d_GW, Zn, O and H, at 450 eV, in a periodic amorphous cell of about 72 metal atoms, made self-consistent at the one k-point (¼, ¼, ¼). Each run begins with a rough one in PBEsol, which in a charged cell gives a BRMIX warning, as it starts from neutral atoms. Every run is a single point at a structure that r²SCAN relaxed in our DFT code, in a cell that a learned potential had quenched. A defect's structure is a minimum from a search about one site. It needn't be the lowest there, nor its charge the stable one. The cell has one defect for about 100 O, and a uniform background cancels any charge. Its O are matched to the perfect film's by the least movement, which also names any vacant site, and a distance from the defect is from the nearest of that site and its H. The O K edge is the absorption of X-rays by one O's 1s electron, in the dipole approximation, as the mean of three polarisations. The cell is made self-consistent, without spin, with a whole 1s electron or half of one taken from that O and from the cell, in the meta-GGA r²SCAN or LAK. With that density held, the empty levels are found at four special k-points. A line's energy is its level, plus the cost in total energy of the whole hole in the same functional, plus one constant for each method, which puts crystalline ZnO's highest peak at 537.6 eV, the median of seven published spectra, which span 1.1 eV. Lines are Gaussians, 1 eV wide at half height, and there are no vibrations or excitations of a second electron. Everything is for 528 to 548 eV. The edge is where the cross-section first reaches 0.25 Mb, the mean energy is weighted by it, and a peak is a maximum that stands out by 3% of the highest. An initial-state shift is the depth of r²SCAN's 1s level with no hole, less the mean in the perfect cell. For that, the levels of the half of the atoms that lie furthest from the defect are aligned with the perfect cell's. The O is the hydroxyl's, or at a vacancy the one within 4 Å whose level the vacancy changes most, up or down. It's compared with the O at the same site of the perfect film. A film's spectrum would be the mean over all its O. The initial-state shifts aren't corrected for the charged defect's periodic images or background. In, Ga and Zn count as bonded to O within 2.65, 2.35 and 2.5 Å, and to H within 2.45, 2.2 and 2.25, and H to O within 1.3. At three sites in r²SCAN with a whole hole, a 3×3×3 mesh in place of the four k-points changed the cross-section by 1% on average, and moved the edge and peaks by at most 0.1 eV, though a faint peak can come or go. No larger cell was tried, and no second code has repeated a spectrum. Six measured peaks of crystalline β-Ga₂O₃, In₂O₃ and Mg(OH)₂ were compared with our nearest ones. On the scale that we had fixed beforehand, from the highest peaks of ZnO and MgO, r²SCAN's with a whole hole were 1.0 eV off on average, or 30% of the peaks' spacing, which misses our bar of 15%. That matched different peaks of MgO, so after seeing the spectra we set the scale here on ZnO alone. On it the miss is 0.5 eV (15%) with a whole hole in either functional, which is no fresh test. Half a hole does as well on the oxides, but gives no separate first peak in the hydroxide. The heights weren't checked, and we found no measured spectrum of a film like these or of a defect. Sites with no such form, which can be most of them, give no value. Two sites that lead to one form count once, and a quantity is over those that have it in all its methods. The methods share their atoms, so they can agree on a difference that is only the sample's scatter."], "members": [{"member": "In:Ga:Zn = 5:0:1, cooled at 30 K/ps", "note": "Over 28 values, with a standard error of about 0.04. In 3, the form lies over another that a wider search found at its site. In 2, the form leaves a lasting rearrangement of the film.", "r²SCAN, whole hole": 539.21, "r²SCAN, half a hole": 539.8, "LAK, whole hole": 539.21}, {"member": "In:Ga:Zn = 4:1:1, cooled at 10 K/ps", "note": "Over 30 values, with a standard error of about 0.05. In 8, the form leaves a lasting rearrangement of the film. In 3, the form relaxes to another structure in HSE06. In 6, the form lies over another that a wider search found at its site.", "r²SCAN, whole hole": 539.32, "r²SCAN, half a hole": 539.94, "LAK, whole hole": 539.32}, {"member": "In:Ga:Zn = 3:2:1, cooled at 10 K/ps", "note": "Over 32 values, with a standard error of about 0.05. In 4, the form leaves a lasting rearrangement of the film. In 1, the form lies over another that a wider search found at its site.", "r²SCAN, whole hole": 539.38, "r²SCAN, half a hole": 540.07, "LAK, whole hole": 539.38}, {"member": "In:Ga:Zn = 2:3:1, cooled at 10 K/ps", "note": "Over 34 values, with a standard error of about 0.06. In 9, the form leaves a lasting rearrangement of the film. In 4, the form lies over another that a wider search found at its site. In 1, the form relaxes to another structure in HSE06.", "r²SCAN, whole hole": 539.46, "r²SCAN, half a hole": 540.17, "LAK, whole hole": 539.46}, {"member": "In:Ga:Zn = 1:4:1, cooled at 10 K/ps", "note": "Over 32 values, with a standard error of about 0.05. In 5, the form leaves a lasting rearrangement of the film. In 2, the form lies over another that a wider search found at its site.", "r²SCAN, whole hole": 539.51, "r²SCAN, half a hole": 540.26, "LAK, whole hole": 539.5}, {"member": "In:Ga:Zn = 0:5:1, cooled at 10 K/ps", "note": "Over 33 values, with a standard error of about 0.05. In 8, the form leaves a lasting rearrangement of the film. In 4, the form lies over another that a wider search found at its site.", "r²SCAN, whole hole": 539.7, "r²SCAN, half a hole": 540.52, "LAK, whole hole": 539.68}], "agreement": {"margin": 0.09, "all methods": {"on_each_member's_sign": {"agree": 6, "disagree": 0}, "on_each_pair's_order": {"agree": 12, "disagree": 0, "too_close_to_tell": 3}}, "r²SCAN, half a hole against r²SCAN, whole hole": {"on_each_member's_sign": {"agree": 6, "disagree": 0}, "on_each_pair's_order": {"agree": 12, "disagree": 0, "too_close_to_tell": 3}, "mean_difference": 0.697, "mean_absolute_difference_as_percent_of_the_mean_size": 0.1, "mean_absolute_difference_in_changes_between_members_as_percent_of_their_mean_size": 50.3}, "LAK, whole hole against r²SCAN, whole hole": {"on_each_member's_sign": {"agree": 6, "disagree": 0}, "on_each_pair's_order": {"agree": 12, "disagree": 0, "too_close_to_tell": 3}, "mean_difference": -0.005, "mean_absolute_difference_as_percent_of_the_mean_size": 0.0, "mean_absolute_difference_in_changes_between_members_as_percent_of_their_mean_size": 4.2}}}]}